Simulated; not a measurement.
{"formula": "MoOF2", "space_group": "Immm", "property": "electric field gradients and quadrupole couplings", "method": {"name": "r²SCAN+U+rVV10 (U = 2.7 eV on Mo)", "program": "dft", "known_error": "In our tests on 74 crystals, none a known magnet or with a U, 83 quadrupole couplings lay typically 10% from the measured ones, but small ones can be far off, and in four salts with nearly degenerate d orbitals Fe's Mössbauer splittings were mostly 1.6 to 3 times too large."}, "notes": ["The gradients are for atoms at rest. Vzz is the tensor's principal value of largest size. A coupling is the size of eQVzz/h, for the isotope's tabulated quadrupole moment Q (Stone, IAEA, INDC(NDS)-0833, 2021).", "The gradients are those of the magnetic state, whose order, uneven filling of the orbitals or slight distortion can give a site a gradient or an asymmetry that the structure's symmetry forbids. Where it makes a site's atoms differ, the largest is given. An NQR line leaves out the hyperfine field of that order, which would split it.", "The remaining notes are on the crystal's structure and ground state.", "r²SCAN+U+rVV10 can choose the wrong magnetic order, or give one to a crystal that really has none."], "caution": "Some of these results are doubtful; see the notes after them.", "values": {"sites": {"Mo": {"Vzz_1e21_V_per_m2": -26.2, "asymmetry": 0.33, "isotope": "95Mo", "quadrupole_coupling_size_MHz": 13.9, "highest_NQR_line_MHz": 4.09}, "O": {"Vzz_1e21_V_per_m2": -0.84, "asymmetry": 0.27, "Vzz_axis": "along b (towards a neighbouring Mo)", "isotope": "17O", "quadrupole_coupling_size_MHz": 0.52, "highest_NQR_line_MHz": 0.154}, "F": {"Vzz_1e21_V_per_m2": -8.72, "asymmetry": 0.91}}}, "structure": {"cell": {"a": 3.274, "b": 3.778, "c": 8.376}, "sites": [["Mo", "2a", 0, 0, 0], ["O", "2d", 0.5, 0, 0.5], ["F", "4j", 0.5, 0, 0.1511]], "relaxed_in": "r²SCAN+U+rVV10 (U = 2.7 eV on Mo)", "starting_structure": "a calculated one from the Open Quantum Materials Database"}, "ground_state": {"method": "r²SCAN+U+rVV10", "program": "dft", "energy_above_hull_meV_per_atom": 86, "magnetic_order": "antiferromagnetic", "kind_of_order_is_decided_in_this_method": false}, "notes_on_the_results": {"notes": ["By Löwdin's projections, O's p orbital along the axis of Vzz holds 1.61 electrons, and the two across it 1.61 each on average. These counts move charge from anions to cations, so they compare only between sites with like neighbours, and to about 0.03 electron. In our tests an imbalance of under 0.2 electron followed the gradient poorly.", "At Mo and F, a coarser mesh of k-points may change the gradient by up to a quarter, or by 0.04 × 10²¹ V/m² where it is small.", "Where the asymmetry is near 1, Vzz's sign and axis say little.", "The remaining notes are on the crystal's structure and ground state.", "The crystal's relaxation began in space group C2/m with 8 atoms in the primitive cell, and ended within 0.03 Å of the higher symmetry of space group Immm.", "Another structure of this formula, one from our own calculations in space group Pbam, lies 7 meV per atom below the crystal.", "The magnetic order is undecided, since the states that were compared may fill their orbitals differently.", "The electrons with a U may settle in several states, and this is the lowest that a search found in this cell.", "A U works against bonds between atoms of Mo or W, and favours moments in their place. In this crystal, atoms of Mo or W have moments, and their polyhedra share edges or faces. Not all such neighbours really bond. But if these do, their moments, their couplings and the gap may be false, and a form with shorter bonds may be more stable. An oxide may also seem much more stable than it is: of 36 with such moments, the U lowered the energy above the hull in 28, and by over 100 meV per atom in 11.", "The crystal comes out as a metal with its U, which suits insulators: a U favours moments, and an order of charges or orbitals that would open a gap can be missed."]}, "run_times": {"this_property": ["r²SCAN+U+rVV10 single point with electric field gradients, 2 runs (16 atoms, spin-polarised): 41 s (432 k-points) and 67 s (980 k-points) on 16 vCPUs (AMD EPYC).", "r²SCAN+U+rVV10 single point (16 atoms, 480 k-points, spin-polarised): 50 s on 16 vCPUs (AMD EPYC).", "Together these used 42 vCPU-minutes."]}}